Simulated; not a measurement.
{"formula": "K2LaTa5O15", "space_group": "P4/mbm", "property": "electric field gradients and quadrupole couplings", "method": {"name": "r²SCAN", "program": "dft", "known_error": "In our tests on 74 crystals, 83 quadrupole couplings of various elements lay typically 10% from the measured ones, and within 25% four times in five, though small ones can be far off."}, "notes": ["The gradients are for atoms at rest. Vzz is the tensor's principal value of largest size. A coupling is the size of eQVzz/h, for the isotope's tabulated quadrupole moment Q (Stone, IAEA, INDC(NDS)-0833, 2021). A site's number counts its element's sites in the structure's order.", "Spin–orbit coupling is left out, which can move the gradients at and beside Ta. In our tests it moved some heavy elements' by next to nothing, and Bi's in Bi₂Se₃ by over half.", "The remaining notes are on the crystal's structure and ground state.", "In a wide-gap oxide of Ti, V, Nb, Ta, Mo or W, the gap in r²SCAN is typically 0 to 15% below the measured edge of absorption, by our tests."], "caution": "Some of these results are doubtful; see the notes after them.", "structure": {"cell": {"a": 12.606, "c": 3.921}, "sites": [["K", "4g", 0.1696, 0.6696, 0], ["La", "2a", 0, 0, 0], ["Ta", "2c", 0, 0.5, 0.5], ["Ta", "8j", 0.0765, 0.2144, 0.5], ["O", "2d", 0, 0.5, 0], ["O", "4h", 0.2838, 0.7838, 0.5], ["O", "8i", 0.0776, 0.1947, 0], ["O", "8j", 0.0019, 0.6571, 0.5], ["O", "8j", 0.0615, 0.8667, 0.5]], "relaxed_in": "r²SCAN", "starting_structure": "a calculated one from the Materials Project"}, "values": {"sites": {"K": {"Vzz_1e21_V_per_m2": 1.64, "asymmetry": 0.44, "isotope": "39K", "quadrupole_coupling_size_MHz": 2.4, "highest_NQR_line_MHz": 1.24}, "La": {"Vzz_1e21_V_per_m2": 1.0, "asymmetry": 0.0, "Vzz_axis": "along c", "isotope": "139La", "quadrupole_coupling_size_MHz": 4.99, "highest_NQR_line_MHz": 1.07}, "Ta1": {"Vzz_1e21_V_per_m2": -12.3, "asymmetry": 0.03, "isotope": "181Ta", "quadrupole_coupling_size_MHz": 947, "highest_NQR_line_MHz": 203}, "Ta2": {"Vzz_1e21_V_per_m2": -4.77, "asymmetry": 0.67, "isotope": "181Ta", "quadrupole_coupling_size_MHz": 365, "highest_NQR_line_MHz": 74.6}, "O1": {"Vzz_1e21_V_per_m2": -1.19, "asymmetry": 0.97, "isotope": "17O", "quadrupole_coupling_size_MHz": 0.739, "highest_NQR_line_MHz": 0.196}, "O2": {"Vzz_1e21_V_per_m2": 1.45, "asymmetry": 0.52, "isotope": "17O", "quadrupole_coupling_size_MHz": 0.898, "highest_NQR_line_MHz": 0.257}, "O3": {"Vzz_1e21_V_per_m2": 2.41, "asymmetry": 0.68, "isotope": "17O", "quadrupole_coupling_size_MHz": 1.49, "highest_NQR_line_MHz": 0.416}, "O4": {"Vzz_1e21_V_per_m2": 1.55, "asymmetry": 0.12, "isotope": "17O", "quadrupole_coupling_size_MHz": 0.957, "highest_NQR_line_MHz": 0.286}, "O5": {"Vzz_1e21_V_per_m2": 2.34, "asymmetry": 0.08, "isotope": "17O", "quadrupole_coupling_size_MHz": 1.45, "highest_NQR_line_MHz": 0.434}}}, "ground_state": {"method": "r²SCAN", "program": "dft", "energy_above_hull_meV_per_atom": 0, "magnetic_order": "none"}, "notes_on_the_results": {"notes": ["Where the asymmetry is near 1, Vzz's sign and axis say little."]}, "run_times": {"this_property": ["r²SCAN single point with electric field gradients (46 atoms, 90 k-points): 20 s on 16 vCPUs (AMD EPYC)."]}}